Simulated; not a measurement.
{"material": "amorphous Al₅₇Si₂₅Mg₁₈ oxide", "family": "silicate glasses and oxynitrides", "design": {"base": "Al", "second": "Si", "second_percent": 25, "third": "Mg", "third_percent": 18, "fourth": null, "fourth_percent": 0, "nitrogen": 0}, "nominal_atomic_percent": {"Al": 22.49, "Mg": 7.1, "O": 60.55, "Si": 9.86}, "method": "One cell of this glass, which learned potentials quenched from the melt and DFT then relaxed. One cell's values scatter about the glass's. Springs kept the hot anions from pairing. So fast a quench leaves more disorder than a real glass has, and the composition may really crystallise or unmix. VASP then calculated the cells in r²SCAN+rVV10 at one k-point, without spin. A learned potential proposes how the ions follow a strain or a field, and directions in which it slides are pinned. That can leave one cell's modulus a fifth too high. The moduli are Voigt's averages, an upper bound. Neighbours are counted within 1.32 times the cation's usual distance to its three nearest anions, and their means are over the cations. The mean bond length averages each kind of bond's median. The formation energy is from the elements' crystals and molecules, with no correction. The electrons' responses are plain r²SCAN's. The spectrum is of independent electrons on a finer mesh, with the empty bands raised by HSE06's shift. Tauc's line is fitted where α is 30,000 to 200,000 per cm, and no gap is given where it ends well below the cells' lowest transitions. The index is at 633 nm, from ε∞ in a finite field, with that spectrum's dispersion.", "check_against_measurements": {"summary": "Against measurements on dense films and bulk glasses of oxides and oxynitrides, this method's mean error, and its root-mean-square error in a change, were: density 1% low and 5% (45 cases); Young's modulus 18% low and 21% (29 cases); index 1% high and 3% (34 cases); dielectric constant κ 3% low and 37% (76 cases); Tauc gap 13% low and 23% (31 cases, and 1 with no value). Over amorphous materials of all sorts, they were 1% high and 2% for 50 bond lengths, and 1% high and 13% for 53 coordination numbers. No formation energy or thermal conductivity was compared.", "properties": {"density": {"bar": "met", "least_change_taken_as_resolved": "12%"}, "Young's modulus": {"bar": "missed, with an error in a change of 21% (23% among films), against a bar of 11% and 64% for predicting no change", "least_change_taken_as_resolved": "26%"}, "refractive index": {"bar": "missed, with an error in a change of 4.1% among films, against a bar of 3.5% and 19% for predicting no change", "least_change_taken_as_resolved": "7%"}, "dielectric constant κ": {"bar": "missed, with an error in a change of 37% (45% among films), against a bar of 15% and 90% for predicting no change", "least_change_taken_as_resolved": "45%"}, "Tauc gap": {"bar": "missed, with an error in a change of 23%, against a bar of 9% and 39% for predicting no change", "least_change_taken_as_resolved": "26%"}, "mean bond length": {"bar": "missed, with an error in a change of 2.7% among films, against a bar of 2% and 22% for predicting no change", "least_change_taken_as_resolved": "4%"}, "mean coordination number": {"bar": "missed, with an error in a change of 13% (15% among films), against a bar of 10% and 69% for predicting no change", "least_change_taken_as_resolved": "17%"}}}, "atoms_in_the_cell": {"Al": 22, "Mg": 7, "O": 60, "Si": 10}, "density_g_per_cm3": 2.861, "youngs_modulus_gpa": 108.274, "mean_coordination": 4.487, "mean_bond_length_angstrom": 1.814, "formation_energy_ev_per_atom": -3.087, "static_dielectric_constant": 7.921, "refractive_index": 1.61, "tauc_gap_ev": 5.699, "bulk_modulus_gpa": 86.411, "shear_modulus_gpa": 41.929, "electronic_dielectric_constant": 2.558, "hse06_gap_between_levels_at_gamma_ev": 5.616, "failures": [], "structure_from_the_learned_potential": {"cubic_cell_side_angstrom": 10.541, "positions_angstrom": {"Al": [[6.97, 7.134, 7.767], [4.139, 8.719, 2.115], [9.184, 8.824, 6.318], [6.301, 1.845, 5.793], [1.921, 2.851, 0.979], [2.995, 4.224, 9.345], [9.611, 5.165, 7.82], [5.188, 5.749, 3.441], [6.388, 7.387, 0.909], [0.621, 9.65, 4.065], [8.12, 6.299, 4.968], [9.537, 3.322, 5.574], [2.36, 5.968, 0.832], [7.358, 4.696, 9.521], [8.941, 7.544, 10.129], [8.173, 5.924, 1.934], [8.974, 0.626, 3.957], [0.06, 6.885, 2.573], [2.384, 6.792, 3.92], [9.7, 3.32, 2.791], [3.699, 3.974, 5.921], [6.799, 4.366, 6.293]], "Mg": [[0.251, 10.167, 8.232], [8.667, 2.262, 9.701], [1.926, 4.075, 3.794], [5.017, 8.898, 9.271], [7.597, 10.406, 0.83], [7.146, 2.902, 1.893], [5.618, 1.748, 10.181]], "O": [[5.296, 3.273, 6.194], [0.465, 10.088, 0.755], [6.926, 3.188, 10.311], [8.619, 4.266, 1.852], [9.083, 6.498, 3.518], [10.385, 0.242, 2.928], [1.759, 4.398, 0.183], [4.458, 0.189, 9.751], [0.414, 2.399, 1.775], [7.663, 8.521, 0.399], [6.562, 6.643, 2.516], [5.881, 1.388, 4.211], [2.159, 3.047, 8.447], [7.682, 10.332, 3.029], [4.888, 8.132, 0.576], [1.54, 6.46, 5.405], [3.229, 6.004, 9.606], [3.031, 3.201, 2.297], [9.572, 6.804, 1.117], [10.468, 3.451, 7.12], [10.316, 8.528, 9.54], [2.131, 9.584, 9.498], [3.669, 5.064, 4.461], [6.45, 0.545, 6.906], [1.503, 5.771, 2.62], [2.364, 2.786, 5.36], [2.686, 7.519, 7.468], [10.402, 1.555, 9.06], [6.683, 5.206, 7.865], [3.627, 4.943, 7.452], [3.914, 7.374, 3.307], [6.761, 8.887, 8.331], [4.242, 3.426, 10.522], [10.312, 1.672, 5.16], [8.962, 1.225, 0.851], [3.945, 5.568, 1.557], [1.292, 1.069, 7.111], [5.601, 4.034, 2.497], [8.977, 4.167, 9.107], [10.498, 4.006, 4.153], [2.279, 1.449, 0.111], [6.13, 1.151, 1.543], [7.311, 0.676, 9.413], [5.21, 9.645, 3.045], [7.879, 7.621, 6.147], [1.056, 8.11, 3.421], [7.206, 5.986, 0.193], [8.491, 2.246, 3.424], [0.318, 8.454, 6.765], [1.58, 7.54, 0.734], [6.5, 5.506, 4.885], [1.86, 0.112, 4.745], [9.537, 9.662, 4.851], [5.119, 7.208, 8.142], [8.875, 10.09, 7.503], [7.775, 2.86, 5.983], [8.555, 6.752, 8.583], [0.573, 6.019, 7.834], [8.805, 5.092, 6.126], [3.024, 9.844, 1.39]], "Si": [[3.709, 6.448, 8.105], [0.78, 2.383, 8.034], [4.29, 3.986, 1.553], [1.226, 7.088, 6.852], [3.038, 0.066, 10.515], [6.146, 0.365, 3.021], [1.052, 8.818, 10.486], [10.383, 0.839, 1.433], [7.343, 10.372, 8.03], [1.381, 1.432, 5.51]]}}, "structure_relaxed_by_dft": {"cubic_cell_side_angstrom": 10.518, "positions_angstrom": {"Al": [[6.961, 7.121, 7.743], [4.121, 8.691, 2.113], [9.168, 8.812, 6.296], [6.276, 1.843, 5.785], [1.918, 2.855, 0.969], [2.998, 4.216, 9.316], [9.581, 5.159, 7.803], [5.169, 5.743, 3.424], [6.362, 7.377, 0.898], [0.634, 9.628, 4.041], [8.093, 6.295, 4.948], [9.509, 3.312, 5.558], [2.372, 5.96, 0.826], [7.328, 4.681, 9.502], [8.914, 7.52, 10.098], [8.152, 5.916, 1.919], [8.972, 0.633, 3.959], [0.062, 6.862, 2.563], [2.388, 6.756, 3.921], [9.678, 3.325, 2.78], [3.681, 3.966, 5.903], [6.783, 4.36, 6.275]], "Mg": [[0.247, 10.143, 8.214], [8.647, 2.266, 9.689], [1.916, 4.052, 3.782], [5.0, 8.884, 9.237], [7.589, 10.386, 0.823], [7.143, 2.885, 1.881], [5.604, 1.74, 10.16]], "O": [[5.278, 3.274, 6.173], [0.431, 10.053, 0.75], [6.902, 3.18, 10.303], [8.596, 4.259, 1.836], [9.062, 6.479, 3.503], [10.386, 0.265, 2.923], [1.76, 4.398, 0.175], [4.448, 0.189, 9.735], [0.411, 2.417, 1.765], [7.643, 8.505, 0.396], [6.544, 6.626, 2.5], [5.851, 1.372, 4.211], [2.156, 3.035, 8.429], [7.683, 10.321, 3.024], [4.857, 8.113, 0.563], [1.54, 6.447, 5.403], [3.248, 5.995, 9.596], [3.026, 3.187, 2.293], [9.555, 6.786, 1.105], [10.433, 3.437, 7.106], [10.286, 8.502, 9.504], [2.119, 9.568, 9.479], [3.645, 5.059, 4.448], [6.417, 0.555, 6.91], [1.506, 5.749, 2.612], [2.355, 2.782, 5.355], [2.684, 7.515, 7.465], [10.373, 1.542, 9.053], [6.668, 5.188, 7.85], [3.611, 4.928, 7.439], [3.908, 7.354, 3.305], [6.756, 8.867, 8.318], [4.231, 3.408, 10.497], [10.288, 1.659, 5.156], [8.932, 1.25, 0.868], [3.953, 5.55, 1.561], [1.29, 1.058, 7.104], [5.602, 4.012, 2.503], [8.947, 4.158, 9.086], [10.478, 3.996, 4.15], [2.251, 1.44, 0.118], [6.114, 1.146, 1.542], [7.305, 0.678, 9.402], [5.222, 9.595, 3.024], [7.86, 7.615, 6.126], [1.06, 8.082, 3.407], [7.191, 5.983, 0.18], [8.477, 2.255, 3.434], [0.315, 8.437, 6.765], [1.587, 7.52, 0.728], [6.474, 5.504, 4.871], [1.874, 0.105, 4.733], [9.53, 9.633, 4.826], [5.126, 7.186, 8.113], [8.857, 10.086, 7.472], [7.754, 2.851, 5.982], [8.546, 6.734, 8.547], [0.578, 5.992, 7.829], [8.776, 5.084, 6.107], [3.008, 9.826, 1.402]], "Si": [[3.709, 6.436, 8.089], [0.772, 2.375, 8.024], [4.294, 3.965, 1.556], [1.225, 7.074, 6.851], [3.027, 0.066, 10.498], [6.137, 0.355, 3.019], [1.036, 8.792, 10.459], [10.367, 0.852, 1.424], [7.33, 10.356, 8.016], [1.386, 1.42, 5.502]]}}, "run_times": ["melt and quench on the learned potential PET-MAD-S 1.6, 6 runs (96 to 99 atoms): 3,153 to 9,268 s each on 4 vCPUs (AMD EPYC, Intel Xeon).", "r²SCAN+rVV10 relaxation in VASP, 6 runs (96 to 99 atoms): 163 to 496 s each on 16 vCPUs (AMD EPYC, Intel Xeon).", "r²SCAN response to a field in VASP, 4 runs (96 to 99 atoms): 408 to 1,004 s each on 16 vCPUs (AMD EPYC, Intel Xeon).", "r²SCAN+rVV10 force constants in VASP, 4 runs (96 to 99 atoms): 326 to 506 s each on 16 vCPUs (AMD EPYC, Intel Xeon).", "r²SCAN+rVV10 elastic constants in VASP, 6 runs (96 to 99 atoms): 472 to 888 s each on 16 vCPUs (AMD EPYC, Intel Xeon).", "HSE06 levels in VASP, 4 runs (96 to 99 atoms): 90 to 156 s each on 16 vCPUs (AMD EPYC, Intel Xeon).", "r²SCAN optical spectrum in VASP, 4 runs (96 to 99 atoms): 254 to 369 s each on 16 vCPUs (AMD EPYC, Intel Xeon)."]}